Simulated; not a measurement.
{"material": "amorphous Si₄₃B₄₀P₁₇ oxide", "family": "silicate glasses and oxynitrides", "design": {"base": "Si", "second": "P", "second_percent": 17, "third": "B", "third_percent": 40, "fourth": null, "fourth_percent": 0, "nitrogen": 0}, "nominal_atomic_percent": {"B": 13.86, "O": 65.34, "P": 5.89, "Si": 14.9}, "method": "One cell of this glass, which learned potentials quenched from the melt and DFT then relaxed. One cell's values scatter about the glass's. Springs kept the hot anions from pairing. So fast a quench leaves more disorder than a real glass has, and the composition may really crystallise or unmix. VASP then calculated the cells in r²SCAN+rVV10 at one k-point, without spin. A cell counts as relaxed if no force is over 0.15 eV/Å. A learned potential proposes how the ions follow a strain or a field, and directions in which it slides are pinned. That can leave one cell's modulus a fifth too high. The moduli are Voigt's averages, an upper bound. Neighbours are counted within 1.32 times the cation's usual distance to its three nearest anions, and their means are over the cations. The mean bond length averages each kind of bond's median. The formation energy is from the elements' crystals and molecules, whose runs had their own cutoff and k-meshes, with no correction. The electrons' responses are plain r²SCAN's. The spectrum is of independent electrons on a finer mesh, with the empty bands raised by HSE06's shift. Tauc's line is fitted where α is 30,000 to 200,000 per cm, and no gap is given where it ends well below the cells' lowest transitions. The index is at 633 nm, from ε∞ in a finite field, with that spectrum's dispersion.", "check_against_measurements": {"summary": "Against measurements on dense films and bulk glasses of oxides and oxynitrides, this method's mean error, and its root-mean-square error in a change, were: density 1% low and 5% (45 cases); Young's modulus 18% low and 21% (29 cases); index 1% high and 3% (34 cases); dielectric constant κ 3% low and 37% (76 cases); Tauc gap 13% low and 23% (31 cases, and 1 with no value). Over amorphous materials of all sorts, they were 1% high and 2% for 50 bond lengths, and 1% high and 13% for 53 coordination numbers. No formation energy or thermal conductivity was compared.", "properties": {"density": {"bar": "met", "least_change_taken_as_resolved": "12%"}, "Young's modulus": {"bar": "missed, with an error in a change of 21% (23% among films), against a bar of 11% and 64% for predicting no change", "least_change_taken_as_resolved": "26%"}, "refractive index": {"bar": "missed, with an error in a change of 4.1% among films, against a bar of 3.5% and 19% for predicting no change", "least_change_taken_as_resolved": "7%"}, "dielectric constant κ": {"bar": "missed, with an error in a change of 37% (45% among films), against a bar of 15% and 90% for predicting no change", "least_change_taken_as_resolved": "57%"}, "Tauc gap": {"bar": "missed, with an error in a change of 23%, against a bar of 9% and 39% for predicting no change", "least_change_taken_as_resolved": "26%"}, "mean bond length": {"bar": "missed, with an error in a change of 2.7% among films, against a bar of 2% and 22% for predicting no change", "least_change_taken_as_resolved": "4%"}, "mean coordination number": {"bar": "missed, with an error in a change of 13% (15% among films), against a bar of 10% and 69% for predicting no change", "least_change_taken_as_resolved": "17%"}}}, "atoms_in_the_cell": {"B": 14, "O": 66, "P": 6, "Si": 15}, "density_g_per_cm3": 2.156, "youngs_modulus_gpa": 43.245, "mean_coordination": 3.629, "mean_bond_length_angstrom": 1.518, "formation_energy_ev_per_atom": -2.664, "bulk_modulus_gpa": 21.484, "shear_modulus_gpa": 18.568, "failures": [], "structure_from_the_learned_potential": {"cubic_cell_side_angstrom": 11.197, "positions_angstrom": {"B": [[6.181, 4.533, 9.46], [10.844, 1.292, 2.397], [6.363, 1.081, 10.048], [3.357, 5.861, 3.706], [1.646, 8.815, 9.719], [8.467, 1.223, 2.736], [9.912, 2.789, 6.912], [5.316, 6.413, 7.97], [9.332, 5.446, 1.633], [8.649, 4.374, 5.472], [4.735, 10.512, 9.248], [10.727, 8.463, 4.145], [4.552, 4.086, 2.376], [10.643, 8.994, 10.495]], "O": [[4.588, 6.582, 0.922], [5.991, 0.08, 9.274], [9.746, 9.025, 0.305], [10.279, 8.814, 9.186], [0.86, 3.391, 0.019], [5.652, 1.309, 3.59], [9.549, 3.393, 10.598], [7.609, 1.7, 9.89], [4.568, 3.069, 5.248], [2.683, 2.519, 6.751], [0.198, 6.229, 10.49], [0.782, 9.151, 10.741], [3.524, 4.728, 3.0], [5.835, 4.22, 2.796], [1.379, 0.96, 8.425], [5.128, 7.733, 5.076], [4.015, 10.399, 10.516], [3.274, 5.894, 5.049], [1.937, 10.785, 6.36], [8.094, 4.976, 1.849], [2.009, 6.79, 0.976], [5.049, 2.669, 7.806], [10.393, 4.493, 1.468], [10.224, 7.291, 4.656], [3.373, 8.818, 1.334], [7.805, 0.126, 2.342], [9.019, 5.51, 6.137], [3.209, 7.082, 3.045], [10.402, 8.879, 2.883], [0.924, 0.947, 2.627], [3.271, 0.147, 1.625], [7.865, 8.715, 2.018], [2.444, 10.254, 3.854], [2.29, 7.586, 9.811], [0.342, 9.211, 4.928], [4.187, 3.208, 1.414], [9.433, 2.671, 8.181], [5.538, 1.503, 11.081], [7.971, 2.482, 2.622], [5.689, 4.011, 10.615], [4.442, 0.917, 5.889], [7.491, 4.257, 9.097], [10.498, 1.961, 1.179], [6.433, 9.697, 3.94], [9.625, 10.398, 7.299], [4.138, 6.707, 7.329], [1.305, 3.57, 8.685], [5.343, 5.303, 8.734], [0.035, 2.533, 6.647], [9.652, 6.737, 1.598], [2.536, 5.228, 10.328], [9.791, 1.036, 3.182], [3.295, 2.75, 10.275], [7.72, 7.652, 5.069], [9.385, 7.853, 7.158], [6.485, 9.48, 6.536], [7.893, 9.134, 8.72], [3.121, 1.591, 3.823], [2.684, 8.369, 5.789], [3.825, 11.134, 8.27], [5.129, 9.173, 8.843], [5.668, 10.089, 1.434], [7.831, 4.464, 4.392], [9.101, 3.158, 5.875], [6.43, 7.192, 7.846], [1.795, 9.51, 8.604]], "P": [[10.605, 3.326, 0.49], [9.298, 9.176, 8.021], [3.453, 7.29, 1.502], [4.219, 2.33, 6.668], [1.631, 6.456, 10.67], [4.542, 1.655, 4.454]], "Si": [[9.056, 7.086, 5.763], [6.449, 8.651, 5.157], [9.397, 8.336, 1.722], [7.407, 3.96, 2.924], [2.034, 3.705, 10.098], [4.692, 2.86, 11.128], [1.857, 9.636, 5.242], [2.293, 10.882, 7.944], [1.298, 2.349, 7.63], [3.805, 7.222, 5.843], [4.164, 10.204, 0.872], [2.406, 0.383, 2.946], [8.429, 2.971, 9.395], [6.922, 9.975, 2.433], [6.435, 8.822, 8.024]]}}, "structure_relaxed_by_dft": {"cubic_cell_side_angstrom": 11.181, "positions_angstrom": {"B": [[6.189, 4.504, 9.443], [10.825, 1.286, 2.428], [6.365, 1.066, 10.055], [3.336, 5.852, 3.707], [1.642, 8.795, 9.7], [8.441, 1.221, 2.734], [9.898, 2.768, 6.899], [5.311, 6.396, 7.964], [9.327, 5.445, 1.613], [8.628, 4.369, 5.458], [4.719, 10.51, 9.224], [10.707, 8.476, 4.128], [4.532, 4.084, 2.363], [10.618, 8.981, 10.479]], "O": [[4.579, 6.577, 0.94], [5.982, 0.085, 9.257], [9.716, 9.028, 0.298], [10.258, 8.774, 9.17], [0.872, 3.364, 0.013], [5.644, 1.35, 3.554], [9.562, 3.359, 10.579], [7.614, 1.68, 9.914], [4.572, 3.067, 5.257], [2.71, 2.483, 6.77], [0.204, 6.195, 10.475], [0.777, 9.133, 10.723], [3.507, 4.718, 3.003], [5.819, 4.22, 2.771], [1.352, 0.963, 8.43], [5.104, 7.715, 5.072], [3.988, 10.393, 10.489], [3.245, 5.887, 5.05], [1.921, 10.791, 6.353], [8.093, 4.965, 1.831], [2.005, 6.784, 0.971], [5.086, 2.648, 7.797], [10.395, 4.495, 1.444], [10.204, 7.304, 4.645], [3.355, 8.807, 1.322], [7.778, 0.126, 2.327], [9.003, 5.511, 6.115], [3.193, 7.079, 3.043], [10.371, 8.889, 2.867], [0.92, 0.936, 2.662], [3.258, 0.157, 1.621], [7.837, 8.698, 2.011], [2.481, 10.246, 3.863], [2.277, 7.558, 9.788], [0.346, 9.225, 4.901], [4.158, 3.203, 1.404], [9.426, 2.608, 8.167], [5.533, 1.481, 11.09], [7.961, 2.484, 2.609], [5.693, 3.986, 10.601], [4.475, 0.909, 5.866], [7.499, 4.22, 9.083], [10.499, 1.975, 1.215], [6.395, 9.688, 3.922], [9.642, 10.397, 7.318], [4.129, 6.698, 7.33], [1.31, 3.579, 8.662], [5.354, 5.277, 8.714], [0.047, 2.535, 6.625], [9.647, 6.736, 1.586], [2.543, 5.21, 10.332], [9.761, 1.021, 3.194], [3.304, 2.727, 10.239], [7.699, 7.648, 5.049], [9.349, 7.866, 7.135], [6.475, 9.466, 6.521], [7.883, 9.138, 8.704], [3.122, 1.603, 3.828], [2.667, 8.365, 5.799], [3.81, 11.145, 8.249], [5.109, 9.166, 8.82], [5.648, 10.067, 1.413], [7.811, 4.457, 4.375], [9.08, 3.158, 5.876], [6.421, 7.186, 7.845], [1.794, 9.497, 8.59]], "P": [[10.606, 3.313, 0.493], [9.289, 9.169, 8.015], [3.441, 7.286, 1.507], [4.245, 2.307, 6.672], [1.633, 6.432, 10.655], [4.549, 1.669, 4.443]], "Si": [[9.035, 7.084, 5.744], [6.422, 8.64, 5.138], [9.371, 8.329, 1.709], [7.388, 3.961, 2.905], [2.044, 3.687, 10.077], [4.69, 2.842, 11.114], [1.856, 9.637, 5.239], [2.275, 10.877, 7.938], [1.301, 2.347, 7.617], [3.781, 7.211, 5.847], [4.143, 10.198, 0.86], [2.41, 0.39, 2.954], [8.438, 2.936, 9.387], [6.896, 9.963, 2.417], [6.424, 8.816, 8.014]]}}, "run_times": ["melt and quench on the learned potential PET-MAD-S 1.6 (with VASP's single points, to correct its pressure), 6 runs (101 atoms): 6,108 to 8,618 s each on 4 vCPUs (AMD EPYC).", "r²SCAN+rVV10 relaxation in VASP, 6 runs (101 atoms): 380 to 706 s each on 16 vCPUs (AMD EPYC).", "r²SCAN response to a field in VASP, 4 runs (101 atoms): 856 to 2,217 s each on 16 vCPUs (AMD EPYC, Intel Xeon).", "r²SCAN response to a field in VASP (again, by damped steps, as the Born charges had missed their sum rule), 3 runs (101 atoms): 2,319 to 3,223 s each on 16 vCPUs (AMD EPYC).", "r²SCAN+rVV10 force constants in VASP, 4 runs (101 atoms): 553 to 662 s each on 16 vCPUs (AMD EPYC).", "r²SCAN+rVV10 elastic constants in VASP, 6 runs (101 atoms): 728 to 1,139 s each on 16 vCPUs (AMD EPYC, Intel Xeon).", "HSE06 levels in VASP, 4 runs (101 atoms): 106 to 239 s each on 16 vCPUs (AMD EPYC).", "r²SCAN optical spectrum in VASP, 4 runs (101 atoms): 390 to 899 s each on 16 vCPUs (AMD EPYC, Intel Xeon)."]}